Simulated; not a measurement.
{"material": "amorphous SiO₂/largely crystalline HfO₂ with an oxide layer of 75% Nb and 25% Ac", "family": "dipole layers between amorphous silica and largely crystalline hafnia", "design": {"dopant": "Ac", "codopant": "Nb", "share": 75}, "added_cations_1e14_per_cm2": {"Ac": 1.81, "Nb": 5.44}, "method": "Learned potentials made this structure. NEP89 quenched the two films, and PET-MAD relaxed them, and then, with every mass set to 25 u, melted the middle of the stack at 5000 K, held it at 3200 K for 4.5 ps, cooled it to 1400 K in 9 ps and then to 100 K, and relaxed it. r²SCAN at 500 eV (PAW, Γ point, dipole correction) then relaxed it for up to 12 steps, towards 0.12 eV/Å. Atoms tagged 0 stayed where the potentials put them, and those tagged 2 moved as one body. The undoped stacks' and crystalline oxides' values were calculated beforehand in the DFT code, with the same PAW files. A threshold shift is the vacuum step of a blank, which is the same stack with a layer of HfO₂, less this stack's.", "check_against_measurements": "This method missed its check: for six elements, differences between mean shifts were 0.32 V off, where 0.25 was allowed and predicting no change gives 0.44. That supports a large change's direction, and not its size. The other quantities are unchecked. No measured shift was compared for Ac. No measured shift was compared for Nb.", "limits": "There is no silicon channel, gate metal or fixed charge, and the layer was put at the interface by hand. The potentials have no explicit long-range electrostatics. PET-MAD's energies favour large dipoles more than r²SCAN's do, so it probably exaggerates differences between layers. The slab's free faces can set its gap. The melt's height is fixed by an assumed volume for each oxide, which the added thickness mostly repeats.", "note": "This is one small glass. Its step scatters from glass to glass by 0.6 to 1.2 V, depending on the layer, so only the mean of many is a prediction. A state's shares are as the DFT code divides it among the atoms, and another division would give other shares.", "zero_of_the_shifts": "The blank only adds HfO₂ to HfO₂, which should shift nothing, yet its vacuum step lies 0.26 ± 0.05 V from that of the stack with no layer, for an unknown cause. So the zero of these shifts is unsure by about that much, and those from the blank were mostly more negative than the measured ones. This layer's mean shift is negative from the blank and positive from the stack with no layer, so the calculation doesn't show which way it moves a threshold.", "threshold_shift_of_all_cells_V": {"mean": -0.181, "standard_error": 0.074, "cells": 128, "mean_from_the_stack_with_no_layer": 0.084}, "r2SCAN": {"vacuum_step_hafnia_less_silica_eV": -1.013, "slab_gap_eV": 3.198, "highest_filled_state_shares": {"Si": 0.0, "O": 0.95, "Hf": 0.05, "Nb": 0.0, "Ac": 0.0}, "lowest_empty_state_shares": {"Si": 0.0, "O": 0.31, "Hf": 0.02, "Nb": 0.67, "Ac": 0.0}, "threshold_shift_V": -0.46, "largest_force_left_eV_per_angstrom": 0.065, "dopants": {"Ac": {"effective_coordination_number": 6.46, "oxygen_bond_angstrom": 2.563, "share_of_its_oxygens_on_Si": 0.0, "share_of_its_oxygens_on_Hf": 0.64}, "Nb": {"effective_coordination_number": 4.06, "oxygen_bond_angstrom": 1.881, "share_of_its_oxygens_on_Si": 0.1, "share_of_its_oxygens_on_Hf": 0.35}}, "Si_O_Si_bridges": 47, "oxygens_on_one_Si": 2, "O_O_bonds": 0}, "structure_from_the_learned_potentials": {"cell_angstrom": [10.5, 10.5, 30.0], "elements": "Si Si O O O O O Si O O Si O O O Si O O O Si O O Si Si O O O O Si O O O O Si O Si O Si O Si O O O O O Si O Si Si Si O O Si Si O O O O O O Si O O O O O Si O Si Si O Si O O O O Hf O Hf Hf Hf O O O O O O Hf Hf Hf O O O Hf Hf Hf O O O O O Hf O O O O Hf Hf O O Hf O Hf O O O Hf Hf O O O Hf Hf O O Hf O Hf Hf O Hf O Hf O O O O O O O O O O O O O O Nb Ac O Nb Nb Nb O O O O Ac O O O O O Nb O O Nb O O O O", "tags": "00011101010000001100100100011011000111101101111110000000010110110001011022212212211211211212211211212222111122221212121212111122212211111111222211111111111111111111111111", "positions_angstrom": [[7.484, 8.54, 6.27], [7.099, 0.85, 6.259], [1.597, 6.34, 5.928], [4.838, 0.833, 15.186], [5.387, 4.138, 12.112], [8.268, 0.047, 11.592], [4.735, 9.194, 8.937], [1.811, 8.945, 11.65], [6.748, 2.186, 5.392], [0.34, 0.894, 11.072], [2.865, 2.581, 6.395], [6.34, 3.605, 7.503], [8.898, 7.745, 6.317], [1.711, 3.65, 5.958], [1.023, 4.974, 6.569], [5.766, 0.5, 7.158], [4.665, 6.566, 11.68], [8.006, 4.783, 12.021], [5.43, 6.338, 6.034], [4.28, 2.982, 5.755], [7.112, 2.404, 11.16], [6.027, 9.98, 8.409], [9.657, 0.68, 8.089], [9.863, 3.118, 11.486], [5.428, 6.012, 7.649], [2.886, 7.628, 7.885], [1.308, 4.886, 8.171], [4.144, 4.994, 11.491], [1.55, 6.26, 10.388], [9.919, 5.189, 6.378], [6.638, 0.319, 9.624], [0.116, 5.522, 12.466], [6.574, 5.019, 8.286], [10.076, 2.051, 8.883], [5.82, 3.424, 5.962], [1.587, 3.091, 10.171], [6.853, 0.802, 11.136], [2.755, 5.035, 12.359], [1.568, 6.095, 12.005], [6.456, 7.503, 5.604], [3.66, 1.602, 10.457], [9.755, 5.155, 10.007], [7.07, 8.876, 7.818], [1.956, 7.583, 12.56], [6.78, 3.978, 11.291], [6.575, 4.713, 9.859], [9.554, 4.694, 11.548], [3.843, 0.893, 11.93], [9.731, 10.22, 10.89], [3.097, 2.569, 7.994], [2.08, 8.963, 5.798], [1.762, 10.338, 6.629], [2.645, 7.499, 6.28], [8.332, 1.097, 7.278], [2.472, 10.2, 8.073], [7.482, 9.965, 5.458], [10.321, 6.966, 8.328], [2.407, 8.715, 10.184], [4.007, 6.961, 5.591], [0.525, 5.825, 9.24], [2.844, 10.093, 12.207], [2.395, 1.121, 5.874], [9.483, 10.059, 9.279], [3.84, 4.269, 10.048], [0.201, 0.15, 6.958], [9.241, 6.435, 7.207], [7.943, 5.784, 7.898], [0.202, 2.326, 10.361], [3.154, 8.936, 8.806], [0.156, 9.051, 11.568], [3.08, 2.881, 9.597], [5.884, 4.93, 5.306], [5.608, 4.169, 22.678], [5.61, 7.669, 22.671], [8.136, 0.675, 22.872], [0.073, 7.652, 20.576], [8.133, 7.674, 22.869], [4.352, 0.669, 24.255], [5.411, 0.715, 20.547], [9.601, 4.171, 24.267], [2.882, 7.666, 22.862], [9.581, 2.525, 20.124], [4.242, 9.385, 20.762], [0.361, 0.682, 22.674], [5.204, 9.211, 16.887], [1.497, 5.914, 21.056], [4.353, 4.167, 24.26], [7.895, 6.083, 19.228], [2.817, 9.453, 19.247], [5.641, 2.421, 24.635], [9.453, 9.448, 20.892], [0.357, 4.169, 22.684], [9.602, 7.672, 24.256], [3.887, 7.618, 16.806], [0.258, 4.051, 20.607], [3.202, 2.415, 24.69], [1.413, 7.542, 19.132], [1.53, 2.314, 20.959], [0.393, 9.424, 24.618], [6.684, 2.403, 21.062], [1.77, 9.42, 23.151], [0.359, 7.668, 22.673], [2.886, 0.672, 22.864], [3.203, 9.417, 24.676], [6.79, 5.993, 21.039], [0.081, 0.706, 20.431], [5.567, 4.139, 20.558], [9.459, 0.24, 18.696], [8.452, 5.927, 24.688], [9.605, 0.673, 24.258], [5.612, 0.679, 22.676], [1.766, 2.419, 23.164], [6.739, 7.757, 19.085], [5.641, 9.42, 24.622], [9.289, 7.797, 18.889], [7.018, 5.922, 23.16], [2.908, 2.452, 19.117], [8.133, 4.172, 22.881], [3.79, 7.392, 14.741], [3.203, 5.922, 24.686], [5.345, 7.676, 20.591], [7.02, 9.424, 23.159], [1.482, 9.508, 20.842], [6.966, 4.307, 19.112], [8.022, 9.422, 19.438], [4.188, 4.284, 18.772], [4.35, 7.666, 24.25], [1.765, 5.916, 23.163], [8.454, 9.422, 24.687], [2.756, 5.886, 19.355], [0.392, 5.924, 24.634], [7.017, 2.423, 23.166], [6.757, 9.416, 21.07], [2.625, 6.072, 17.221], [4.248, 2.533, 20.612], [3.422, 1.884, 13.143], [5.872, 8.97, 13.728], [3.921, 0.642, 19.043], [6.733, 0.47, 19.037], [10.266, 9.569, 16.281], [8.454, 2.422, 24.694], [5.641, 5.92, 24.627], [0.393, 2.419, 24.637], [2.882, 4.168, 22.878], [2.407, 8.979, 17.207], [9.287, 6.532, 14.933], [7.649, 6.512, 15.629], [7.951, 2.277, 17.996], [7.422, 0.566, 16.153], [4.638, 4.292, 16.779], [5.069, 7.334, 13.444], [3.422, 1.993, 15.094], [5.389, 6.077, 16.676], [6.373, 6.22, 14.104], [7.451, 8.29, 15.89], [5.46, 0.508, 11.966], [0.312, 7.348, 16.853], [8.341, 5.765, 17.255], [6.124, 3.349, 16.646], [4.267, 5.887, 20.732], [1.83, 1.052, 15.526], [1.564, 4.16, 19.084], [6.202, 9.935, 15.558], [3.895, 3.867, 15.042], [1.435, 0.792, 18.733], [0.524, 0.592, 16.906], [3.337, 2.593, 17.086], [3.981, 7.663, 18.923], [9.996, 2.034, 16.681], [9.551, 5.723, 20.339]]}, "structure_after_r2SCAN": {"cell_angstrom": [10.5, 10.5, 30.0], "elements": "Si Si O O O O O Si O O Si O O O Si O O O Si O O Si Si O O O O Si O O O O Si O Si O Si O Si O O O O O Si O Si Si Si O O Si Si O O O O O O Si O O O O O Si O Si Si O Si O O O O Hf O Hf Hf Hf O O O O O O Hf Hf Hf O O O Hf Hf Hf O O O O O Hf O O O O Hf Hf O O Hf O Hf O O O Hf Hf O O O Hf Hf O O Hf O Hf Hf O Hf O Hf O O O O O O O O O O O O O O Nb Ac O Nb Nb Nb O O O O Ac O O O O O Nb O O Nb O O O O", "tags": "00011101010000001100100100011011000111101101111110000000010110110001011022212212211211211212211211212222111122221212121212111122212211111111222211111111111111111111111111", "positions_angstrom": [[7.484, 8.54, 6.27], [7.099, 0.85, 6.259], [1.597, 6.34, 5.928], [5.087, 0.566, 15.025], [5.424, 4.058, 12.093], [8.303, 0.009, 11.58], [4.735, 9.194, 8.937], [1.837, 8.912, 11.652], [6.748, 2.186, 5.392], [0.381, 0.854, 11.04], [2.865, 2.581, 6.395], [6.34, 3.605, 7.503], [8.898, 7.745, 6.317], [1.711, 3.65, 5.958], [1.023, 4.974, 6.569], [5.766, 0.5, 7.158], [4.776, 6.487, 11.585], [8.048, 4.729, 11.992], [5.43, 6.338, 6.034], [4.28, 2.982, 5.755], [7.158, 2.359, 11.13], [6.027, 9.98, 8.409], [9.657, 0.68, 8.089], [9.91, 3.079, 11.484], [5.428, 6.012, 7.649], [2.886, 7.628, 7.885], [1.308, 4.886, 8.171], [4.204, 4.939, 11.461], [1.578, 6.246, 10.367], [9.919, 5.189, 6.378], [6.682, 0.303, 9.601], [0.182, 5.464, 12.442], [6.574, 5.019, 8.286], [10.076, 2.051, 8.883], [5.82, 3.424, 5.962], [1.624, 3.056, 10.171], [6.893, 0.759, 11.121], [2.817, 5.01, 12.324], [1.624, 6.059, 11.978], [6.456, 7.503, 5.604], [3.696, 1.545, 10.427], [9.781, 5.129, 10.002], [7.07, 8.876, 7.818], [1.985, 7.544, 12.551], [6.819, 3.928, 11.272], [6.597, 4.691, 9.851], [9.599, 4.652, 11.541], [3.894, 0.837, 11.903], [9.764, 10.186, 10.88], [3.097, 2.569, 7.994], [2.08, 8.963, 5.798], [1.762, 10.338, 6.629], [2.645, 7.499, 6.28], [8.332, 1.097, 7.278], [2.472, 10.2, 8.073], [7.482, 9.965, 5.458], [10.321, 6.966, 8.328], [2.408, 8.688, 10.174], [4.007, 6.961, 5.591], [0.532, 5.823, 9.237], [2.881, 10.053, 12.184], [2.395, 1.121, 5.874], [9.503, 10.046, 9.266], [3.886, 4.219, 10.021], [0.201, 0.15, 6.958], [9.241, 6.435, 7.207], [7.943, 5.784, 7.898], [0.239, 2.294, 10.354], [3.154, 8.936, 8.806], [0.181, 9.018, 11.561], [3.114, 2.836, 9.598], [5.884, 4.93, 5.306], [5.925, 3.849, 22.57], [5.927, 7.35, 22.564], [8.453, 0.356, 22.765], [0.413, 7.344, 20.462], [8.45, 7.354, 22.762], [4.669, 0.349, 24.148], [5.745, 0.4, 20.438], [9.918, 3.852, 24.16], [3.199, 7.346, 22.755], [9.925, 2.206, 20.016], [4.562, 9.07, 20.669], [0.678, 0.362, 22.566], [5.498, 8.984, 16.799], [1.83, 5.596, 20.951], [4.67, 3.847, 24.153], [8.226, 5.778, 19.126], [3.144, 9.14, 19.153], [5.958, 2.101, 24.528], [9.769, 9.142, 20.789], [0.674, 3.85, 22.577], [9.919, 7.352, 24.148], [4.228, 7.362, 16.71], [0.591, 3.736, 20.504], [3.519, 2.095, 24.582], [1.745, 7.205, 19.015], [1.864, 1.999, 20.863], [0.71, 9.104, 24.511], [7.013, 2.089, 20.943], [2.087, 9.1, 23.043], [0.676, 7.348, 22.566], [3.203, 0.352, 22.757], [3.52, 9.097, 24.569], [7.123, 5.686, 20.934], [0.401, 0.395, 20.33], [5.899, 3.831, 20.451], [9.807, -0.084, 18.575], [8.769, 5.607, 24.581], [9.922, 0.353, 24.151], [5.929, 0.36, 22.568], [2.083, 2.1, 23.056], [7.071, 7.447, 18.981], [5.958, 9.1, 24.515], [9.627, 7.486, 18.796], [7.335, 5.602, 23.053], [3.228, 2.136, 19.037], [8.45, 3.853, 22.774], [4.098, 7.219, 14.634], [3.52, 5.602, 24.579], [5.677, 7.37, 20.485], [7.337, 9.104, 23.052], [1.798, 9.172, 20.734], [7.282, 4.017, 19.001], [8.35, 9.108, 19.327], [4.515, 3.987, 18.687], [4.667, 7.347, 24.143], [2.082, 5.597, 23.056], [8.771, 9.103, 24.58], [3.097, 5.576, 19.254], [0.709, 5.604, 24.527], [7.334, 2.103, 23.058], [7.083, 9.099, 20.96], [3.034, 5.748, 17.11], [4.579, 2.227, 20.508], [3.523, 1.822, 13.12], [6.204, 8.805, 13.579], [4.252, 0.329, 18.954], [7.065, 0.147, 18.928], [10.566, 9.25, 16.175], [8.771, 2.102, 24.587], [5.958, 5.601, 24.52], [0.71, 2.099, 24.53], [3.199, 3.848, 22.77], [2.718, 8.67, 17.121], [9.499, 6.244, 14.83], [7.876, 6.253, 15.554], [8.266, 1.986, 17.887], [7.702, 0.325, 15.996], [4.926, 4.066, 16.686], [5.366, 7.184, 13.327], [3.674, 1.734, 15.07], [5.742, 5.839, 16.559], [6.623, 6.036, 13.979], [7.702, 8.036, 15.786], [5.502, 0.432, 11.921], [0.614, 7.007, 16.726], [8.654, 5.498, 17.156], [6.404, 3.113, 16.519], [4.594, 5.584, 20.642], [2.142, 0.726, 15.49], [1.893, 3.846, 18.979], [6.477, 9.694, 15.438], [4.114, 3.648, 15.012], [1.77, 0.478, 18.656], [0.807, 0.259, 16.846], [3.666, 2.296, 17.015], [4.321, 7.359, 18.827], [10.332, 1.728, 16.583], [9.891, 5.391, 20.215]]}, "run_times": ["melt and quench of 2 cells with the learned potential PET-MAD, 64 runs (170 atoms): 3,037 to 6,193 s each on 4 vCPUs (AMD EPYC, Intel Xeon).", "r²SCAN relaxation, 128 runs (170 atoms): 350 to 2,711 s each on 16 vCPUs (AMD EPYC, Intel Xeon).", "HSE06 single point, 4 runs (170 atoms): 1,071 to 3,193 s each on 16 vCPUs (AMD EPYC, Intel Xeon)."]}